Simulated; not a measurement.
{"formula": "BaCa2SbAs", "space_group": "P4mm", "property": "Mössbauer parameters", "of": {"nucleus": "121Sb"}, "method": {"name": "r²SCAN+rVV10", "program": "dft", "known_error": "In our tests its isomer shifts missed 16 measured ones by 0.5 mm/s on average, and its quadrupole couplings missed 83 measured ones of various elements, three of them Sb's, by 10% in the median."}, "notes": ["The parameters are for atoms at rest. The coupling is eQVzz, for a tabulated quadrupole moment Q of −543 mb (Stone, IAEA, INDC(NDS)-0833, 2021).", "The isomer shift is against InSb, from the density at the nucleus by a straight line that is fitted to measured shifts. In our tests that line put InSb itself at +0.47 mm/s, and not at zero. How well it ranks similar crystals hasn't been tested.", "Spin–orbit coupling is left out, which can move the gradients at and beside Sb. In our tests it moved some heavy elements' by next to nothing, and Bi's in Bi₂Se₃ by over half.", "The remaining notes are on the crystal's structure and ground state.", "The gap in r²SCAN+rVV10 is typically 20 to 30% too narrow, by our tests."], "values": {"sites": {"Sb": {"isomer_shift_mm_per_s": 1.3, "quadrupole_coupling_mm_per_s": 0.05, "Vzz_1e21_V_per_m2": -0.103, "asymmetry": 0, "Vzz_axis": "along c"}}}, "structure": {"cell": {"a": 5.236, "c": 7.182}, "sites": [["Ba", "1a", 0, 0, 0], ["Ca", "2c", 0.5, 0, 0.4251], ["Sb", "1b", 0.5, 0.5, 0.1577], ["As", "1a", 0, 0, 0.5668]], "relaxed_in": "r²SCAN+rVV10", "starting_structure": "a calculated one from the Alexandria database"}, "ground_state": {"method": "r²SCAN+rVV10", "program": "dft", "energy_above_hull_meV_per_atom": 120, "magnetic_order": "none"}, "notes_on_the_results": {"notes": ["By Löwdin's projections, Sb's valence shell holds 1.61 s and 4.24 p electrons, of which the p orbital along the axis of Vzz holds 1.44 electrons, and the two across it 1.40 each on average. These counts move charge from anions to cations, so they compare only between sites with like neighbours, and to about 0.03 electron. So small an imbalance says little about the gradient. In a few test crystals an s electron was worth about −19 mm/s of shift, and a p electron +1."]}, "run_times": {"this_property": ["r²SCAN+rVV10 single point with electric field gradients (5 atoms, 192 k-points): 7 s on 4 vCPUs (AMD EPYC).", "r²SCAN+rVV10 single point (5 atoms, 192 k-points): 7 s on 4 vCPUs (AMD EPYC).", "Together these used 56 vCPU-seconds."]}}